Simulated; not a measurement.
{"formula": "CuNiGeS4", "space_group": "Imma", "property": "magnetocrystalline anisotropy and orbital moments", "method": {"name": "r²SCAN with spin–orbit coupling, in the projected form, by second variation, summed by tetrahedra, without the spins' canting", "program": "dft", "known_error": "On 20 ferromagnetic metals in our tests, given their measured structures and orders, it had the measured easy direction for 16 and the anisotropy constant within a factor of two for 10, but another order can reverse its sign. r²SCAN has no unique form for spins that can tilt. On 60 random magnets with small cells, in the DFT code but with smearing, older PAW data and coarser k-meshes, the spin–orbit part in its multicollinear form, which we trust less, differed from the projected form's by a median of 21%, and had the other sign for 6."}, "notes": ["The anisotropy is for 0 K, and includes the dipolar energy. We haven't tested the orbital moments against measurements.", "An element's sites are numbered as they come in the structure.", "The remaining notes are on the crystal's structure and ground state.", "Without a U, r²SCAN can turn an insulating sulfide or selenide with moments into a metal, as r²SCAN did GaV₄S₈ in our tests, though most such metals had no gap in HSE06 either.", "r²SCAN can give a metal moments that are too large, or that the real one lacks, and can choose the wrong order."], "caution": "The crystal's structure or ground state is in some doubt; see the notes after the results.", "structure": {"cell": {"a": 6.962, "b": 7.014, "c": 9.615}, "sites": [["Cu", "4e", 0, 0.25, 0.6323], ["Ni", "4c", 0.25, 0.25, 0.25], ["Ge", "4a", 0, 0, 0], ["S", "8h", 0, 0.0223, 0.2449], ["S", "8i", 0.2403, 0.25, 0.0106]], "relaxed_in": "r²SCAN", "starting_structure": "a calculated one from the Alexandria database"}, "values": {"anisotropy_constant_MJ_per_m3": 0.038, "anisotropy_energy_meV_per_magnetic_atom": 0.028, "easy_axis": "c", "hard_axis": "b", "direction_is_clear_of_the_k_point_error": true, "spin_magnetisation_T": 0.1, "orbital_moments_μB": {"spins along c": {"Cu": 0.007, "Ni": 0.055}, "spins along a": {"Cu": 0.005, "Ni": 0.045}}}, "ground_state": {"method": "r²SCAN", "program": "dft", "energy_above_hull_meV_per_atom": 33, "magnetic_order": "ferromagnetic", "kind_of_order_is_decided_in_this_method": false}, "notes_on_the_results": {"notes": ["Spin–orbit coupling is added to the collinear state by second variation. In r²SCAN the spin moments within atomic spheres are Cu −0.05, Ni 0.92, S1 0.04 μB.", "The easiest direction is c. Spins along a cost 0.0278 meV per magnetic atom more, and along b, the hardest, 0.0347. The barrier between the first two is K = 0.0380 MJ/m³, to within about 0.0021 from the k-points and how they are summed.", "In meV per magnetic atom, the energy along a less that along c is made of +0.0321 from spin–orbit coupling in second variation with smearing, −0.0003 from removing the smearing and −0.0039 from the dipolar fields between the atoms (without a sample's shape). Half the change in each element's spin–orbit energy is Cu +0.0126, Ni +0.0335, Ge −0.0010, S −0.0140. That splits what two elements cause together equally between them, and would add up to the first part if second order were exact.", "Orbital moments are means over a site's atoms, projected on orthogonalised (Löwdin) atomic orbitals, in second variation, and positive where parallel to the atom's spin.", "The anisotropy field 2|K|/M would be 0.96 T and the hardness 2.20, but no field, magnetic hardness or energy product is given as a value where μ₀M is under 0.2 T.", "The dipolar part is summed over the spin density of the run without spin–orbit coupling. It leaves out each atom's field on itself, taking an atom to be all the points that lie nearest to it.", "In its projected form, r²SCAN sees the spin density only along the direction that is being tested, so a tilt of the spins away from that direction has no exchange field. Symmetry lets the spins cant when they lie along some of these directions. The projected form leaves out the energy of that canting, which can exceed the whole anisotropy, and reverse its sign.", "The finest k-mesh has 1,728 points. The directions' energies are summed on it by tetrahedra, which have no smearing but converge more slowly with the k-mesh. The density, the spin and orbital moments and the elements' shares have a Gaussian smearing of 0.1 eV. The PAW data and the cutoff, of 528 eV, are the defaults of the DFT code.", "The remaining notes are on the crystal's structure and ground state.", "The magnetic order is undecided, since the lowest states are too close to rank with confidence."]}, "run_times": {"this_property": ["r²SCAN single point (14 atoms, 6×6×6 k-mesh, spin-polarised): 23 s on 8 vCPUs (Intel Xeon).", "NumPy and SciPy, dipolar sum over the spin density: 5 s on 8 vCPUs (Intel Xeon).", "r²SCAN single point with force-theorem magnetic anisotropy, continued from the converged state (14 atoms, 6×6×6 k-mesh, 12×12×12 k-mesh for the non-self-consistent bands, spin-polarised): 2.5 min on 8 vCPUs (Intel Xeon).", "Together these used 24 vCPU-minutes."]}}